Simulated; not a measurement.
{"formula": "AcAlWO6", "space_group": "P-31c", "property": "refractive index and optical absorption", "method": {"name": "r²SCAN by independent particles, moved to HSE06's gap, without excitons, local fields, phonons or spin–orbit coupling", "program": "dft", "known_error": "In our tests on 54 crystals with direct gaps over 1.2 eV, it missed the refractive index measured below the gap by 3% on average, while Abbe numbers were about a quarter too high, and absorption near the edge was often only half the measured."}, "notes": ["If p, d or f levels of W form a band edge, spin–orbit coupling mixes them, which can brighten a weak or forbidden transition, though not one that parity forbids.", "The onsets share the error of HSE06's gap. In our tests on 35 oxides of early transition metals to which it gave over 4 eV, HSE06's gap was always wider than the measured one, mostly an edge of absorption, by 1.0 eV on average.", "The remaining notes are on the crystal's structure and ground state.", "In a wide-gap oxide of Ti, V, Nb, Ta, Mo or W, the gap in r²SCAN is typically 0 to 15% below the measured edge of absorption, by our tests.", "With spin–orbit coupling a gap in r²SCAN is usually too narrow, so it needn't be nearer the real one than the gap without."], "caution": "Some of these results are doubtful; see the notes after them.", "structure": {"cell": {"a": 5.095, "c": 10.693}, "sites": [["Al", "2c", "1/3", "2/3", 0.25], ["Ac", "2b", 0, 0, 0], ["W", "2d", "2/3", "1/3", 0.25], ["O", "12i", 0.0018, 0.3879, 0.1493]], "relaxed_in": "r²SCAN", "starting_structure": "a calculated one from the Alexandria database"}, "values": {"refractive_index_at_long_wavelengths": 2.0, "electronic_permittivity": 4.02, "refractive_index_at_589_nm": 2.05, "birefringence_at_long_wavelengths": 0.001, "birefringence_at_589_nm": 0.001, "abbe_number": 30, "onset_of_direct_absorption_at_1_per_μm_eV": 5.04, "onset_above_band_gap_eV": 0.56, "onset_of_direct_absorption_at_10_per_μm_eV": 5.21, "direct_absorption_at_589_nm_per_μm": 0, "efficiency_of_an_ideal_solar_cell_0.5_μm_thick_by_direct_absorption_percent": 0.0}, "ground_state": {"method": "r²SCAN", "program": "dft", "energy_above_hull_meV_per_atom": 42, "magnetic_order": "none"}, "notes_on_the_results": {"notes": ["Every transition is moved up by 1.06 eV, which makes the least direct gap 4.49 eV, as in HSE06. That is also its band gap.", "The transition across r²SCAN's least direct gap, at Γ, is forbidden or nearly so: its Kane energy 2|p|²/m is under 0.01 eV. The first transition at that point whose mean Kane energy is 1 eV or more lies 1.02 eV higher.", "Direct absorption that is under 1 per μm, but can still matter in a thick piece, begins at the least direct gap of 4.49 eV.", "The polarisations' onsets lie close together: their spread, from where one reaches 1 per μm to where all do, is 0.06 eV.", "Up to 11 eV, the mean ε₂, smoothed by 0.1 eV, has peaks of 7.2 at 6.0 eV and 3.4 at 9.1 eV.", "Spin–orbit coupling, which is left out, narrows the least direct gap by 0.13 eV, and may move the onsets by as much."]}, "run_times": {"this_property": ["HSE06 single point with band energies (18 atoms, 32 k-points, bands at 1 k-point): 43 s on 16 vCPUs (Intel Xeon).", "r²SCAN single point with independent-particle optics, 2 runs (18 atoms, 75 k-points): 26 s (1 k-point for the optics, 63 empty bands) and 11 min (87 empty bands, k·p interpolation between the k-points) on 4 vCPUs (Intel Xeon).", "Together these used 56 vCPU-minutes."]}}